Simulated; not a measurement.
{"formula": "V4CrAl", "space_group": "P2/m", "property": "plasma frequency and Fermi velocity", "method": {"name": "r²SCAN", "program": "The DFT code and BoltzTraP2 26.3.1", "known_error": "In our tests on 28 metals, its plasma frequencies missed the measured ones by 13% in the median and were mostly too high, most of all in the magnets Fe and FeSn, at 1.7 and 2.6 times the measured."}, "notes": ["BoltzTraP2 interpolated the bands from 2736 irreducible k-points. The sums over the Fermi surface are at 300 K, without spin–orbit coupling. The plasma frequency is Drude's, unscreened. All electrons are taken to have one mean free path λ, which isn't calculated. Correlations that make electrons heavier are left out.", "These are the figures of the magnetic order that is given, and can change much with that order.", "The remaining notes are on the crystal's structure and ground state.", "r²SCAN puts the magnetic metals Cr, Fe and Co too low in energy beside many of their compounds, so one that has been made can seem unstable, most of all where that element is among its competing phases.", "r²SCAN can give a metal moments that are too large, or that the real one lacks, and can choose the wrong order."], "values": {"plasma_frequency_eV": 2.5, "rms_fermi_velocity_1e5_m_per_s": 2.07, "resistivity_times_mean_free_path_1e-16_ohm_m2": 17.3, "lowest_plasma_frequency_eV": 2.21, "highest_plasma_frequency_eV": 2.77, "resistivity_times_mean_free_path_along_best_axis_1e-16_ohm_m2": 14.8, "resistivity_times_mean_free_path_along_worst_axis_1e-16_ohm_m2": 21.0}, "structure": {"cell": {"a": 2.543, "b": 4.261, "c": 7.457, "beta": 90.31}, "sites": [["V", "2m", 0.3658, 0, 0.3232], ["V", "2n", 0.3269, 0.5, 0.8385], ["Cr", "1a", 0, 0, 0], ["Al", "1f", 0, 0.5, 0.5]], "relaxed_in": "r²SCAN", "starting_structure": "a calculated one from the Alexandria database"}, "ground_state": {"method": "r²SCAN", "program": "dft", "energy_above_hull_meV_per_atom": 125, "magnetic_order": "antiferromagnetic"}, "notes_on_the_results": {"notes": ["The plasma frequency is 2.77 eV at 10° from a, 2.49 along b and 2.21 at 10° from the normal to the ab plane, with a root mean square of 2.50. On their own k-mesh, these sums have 0.76 states per eV and atom at the Fermi level.", "The resistivity times λ is 14.8 × 10⁻¹⁶ Ω m² at 8° from a, 17.2 along b and 21.0 at 8° from the normal to the ab plane, with a harmonic mean of 17.3."]}, "run_times": {"this_property": ["r²SCAN single point with band energies, 12 runs (12 atoms, 600 k-points, spin-polarised): from 40 s (bands at 488 k-points) to 98 s (bands at 547 k-points) on 16 vCPUs (Intel Xeon), summing to 13 min.", "BoltzTraP2, band interpolation and Boltzmann transport, 4 runs (12 atoms, 18 bands): from 6 s (140 irreducible k-points) to 54 s (2,736 irreducible k-points) on 4 vCPUs (AMD EPYC), summing to 79 s.", "Together these used 3.7 vCPU-hours."]}}